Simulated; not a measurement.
{"subject": "A step of wet etching: the Si–H bond of Si(OH)₃–H, attacked in water by H₂SO₅, as an oxidant, with 3 further water molecules", "context": "The molecule can be a dissolved product of etching. The etchant is met in sulfuric acid with H₂O₂. Clusters and etchants are crossed systematically, so this needn't be a workable etch, and one step's rate isn't a film's etch rate.", "cluster_smiles": "O[Si:1](O)(O)[H:2]", "etchant_smiles": "[OH:3][O:4]S(O)(=O)=O", "numbered_atoms": "1 is the centre, 2 leaves it, and 3 or an atom like it attacks, and parts from 4. Protons on N, O, S and halogens are free to move, so the names are of the starting forms.", "total_charge": 0, "method": {"search": "A learned potential (OrbMol-v2), with a correction for the solvent that we fitted to DFT, searched at random for the complexes, intermediates and saddles, with protons passing directly or by way of the other molecules. It kept only paths on which the named etchant breaks the named bond, though a water may bind the centre too, and which leave the cluster's other bonds whole. So an attack by another of the molecules, on another bond or on a capping group may be faster. Most of that search ran on a quicker network that we taught to copy the potential, which then refined the lowest. All structures are closed shells, so no path by way of radicals, or of the solid's own electrons and holes, was searched.", "structures_and_vibrations": "B3LYP-D4 in PySCF, in a C-PCM continuum of water with SMD's radii (but at least 2 Å for metals), then converged the lowest candidates, followed each saddle downhill to both its ends by relaxations in short steps, and gave the vibrations, by differences of its forces. Its basis is def2-SVP on H to F, and def2-TZVP on heavier atoms without the main groups' f functions, with diffuse functions on N, chalcogens and halogens. Every structure, vibration and energy here is from DFT or beyond. ", "energies": "Final energies are single points by PySCF, in the def2-TZVPD basis with density fitting, in SMD's continuum of water at 25 °C, with SMD18's radii for Br and I and at least 2 Å for each metal. Elements past Kr have def2's scalar-relativistic core potentials, and there is no other relativity, no spin–orbit coupling and no counterpoise correction. The second continuum is C-PCM, with 1.2 times the van der Waals radii (1.32 Å for H, and at least 2.4 Å for metals) and no surface tensions. The values in a vacuum are on the same structures. There most ions with two or more negative charges don't bind their last electrons, which only the basis holds in. CCSD(T) is a composite estimate of its basis limit in a vacuum, with ωB97M-V's solvation energy added: Hartree–Fock in quadruple zeta, MP2's correlation extrapolated from triple and quadruple zeta (both by PySCF), and Psi4's DLPNO-CCSD(T) less its local MP2 in triple zeta, with its normal cut-offs, but for a tight one on pairs and looser ones on triples. The bases are jun-cc-pV(n+d)Z for H, B to F and Al to Cl, cc-pwCVnZ for the d block, and aug-cc-pwCVnZ less its highest diffuse shell for the heavier p block, with core potentials from Cu on. The d block's outer cores and the heavier p block's d shells are correlated, and other cores are frozen. On 14 small reactions of ours, the local approximation was 0.014 eV (0.6% of their mean size) from canonical CCSD(T) on average, and at most 0.04 eV (3%), and bound every complex a little too weakly.", "charges_and_bond_orders": "Charges, Wiberg's bond orders (both in intrinsic atomic orbitals) and frontier levels are ωB97M-V's in SMD. Atoms are numbered by their lines in that point's own structure, and angles are in degrees.", "free_energies": "A free energy adds to each method's energy the zero-point and thermal terms of a rigid rotor and harmonic oscillator, with Grimme's free-rotor entropy for soft modes, at 1 mol/L. Each state is the lowest arrangement that was found for it, with no symmetry number or entropy of conformers, so values are for one bond. Changes of conformer and of hydrogen bonds, the moves of protons away from an intermediate's centre or within the reactants' and products' complexes, and a metal's uptake of water are all taken to be fast.", "barriers_and_rates": "The barrier is the largest rise in free energy along the path, from the separate reactants, their complex, or any intermediate that is reached before that rise's top. B3LYP-D4, with estimated thermal terms, judges which minima off the path are so reached. But where such a minimum seemed deep enough to raise the barrier, and its way in lay within about 30 kJ/mol of that top, ωB97M-V at 25 °C settles it for all methods. Every method's barrier is along the path that is lowest by ωB97M-V, which needn't be its own lowest. Rates are Eyring's, with no tunnelling or recrossing. The continuum is that of pure water at 25 °C at every temperature, which is a rough stand-in for a hot or concentrated bath, and its own entropy is counted in the energy. Bringing molecules together costs a gas's entropy here, so a barrier from the separate reactants probably grows too fast with temperature, by roughly 15 kJ/mol in 100 K, and these rates give no reliable activation energy."}, "known_errors": "These calculations missed their check against measurements, in every method. On 31 measured rates of molecules in water, ωB97M-V's barriers are 13 kJ/mol (17%) off on average, which is over a hundredfold in rate. It orders 49 of 53 clearly different pairs of molecules' rates rightly, but its differences are about as far off as the measured ones are large. Against 19 etch rates of Si, Ge and their compounds, each taken as one site's barrier, it's 27 kJ/mol (30%) off, and orders only 16 of 21 clear pairs rightly, so it doesn't predict selectivities. Its 22 activation energies are 30 kJ/mol (51%) too low on average. No molecule tested an oxidation, fluoride's attack on Si, or any bond of Si or Ge but Si–O, and nothing tested HfO₂, ZrO₂, a low-k film or any III–V compound but AlN. For Si–Si and Si–H bonds, ωB97M-V's barriers are 4 kJ/mol (5%) off on average against five etch rates of silicon, in baths with no oxidant. In our oxidations by peroxides, ωB97M-V is on average 14 kJ/mol (about 12% of the barrier) above CCSD(T) at 100 highest saddles whose O–O is over 1.7 Å, by up to 49, but on average level with it at 292 shorter ones. So a barrier with a long O–O is probably too high, and its choice between two mechanisms with unlike O–O lengths is unreliable. The products' complex is the lowest oxidised form that was found, which may lie further steps beyond the last saddle. In our own tests, three new searches in place of the one, with an earlier and less thorough way of following them up, moved 102 barriers by 4 kJ/mol (6%) on average, 13 of them by over 10, and by at most 26. Converging and vibrating the structures again in a triple-zeta basis on every atom moved 21 smaller cases' barriers by 1.2 kJ/mol (1.4%) on average, and by at most 4. The forces leave out the grid's response. Adding it, on a finer grid, moved 34 structures' free energies by 0.3 kJ/mol on average (0.4% of a typical barrier), and by at most 3.", "separate_reactants": {"about": "The zero of every level is the cluster alone at 1 mol/L, and the etchant together with its waters at 1 mol/L, each in the continuum. That leaves out the coming together of HSO₅⁻ and H₃O⁺ from a dilute bath, whose free energy is +20 kJ/mol by ωB97M-V at 1 mol/L, from three waters round each.", "cluster": {"centre": "Si2", "centre's_charge": 1.71, "centre's_neighbours": [{"atoms": "Si2–H6", "group": "H, which leaves", "length_ang": 1.467, "bond_order": 0.85, "charge": -0.22}, {"atoms": "Si2–O1", "group": "OH", "length_ang": 1.639, "bond_order": 0.76, "charge": -0.92, "hydrogen_bonds_accepted": 0, "angle_from_the_leaving_atom": 106}, {"atoms": "Si2–O3", "group": "OH", "length_ang": 1.643, "bond_order": 0.76, "charge": -0.92, "hydrogen_bonds_accepted": 0, "angle_from_the_leaving_atom": 105}, {"atoms": "Si2–O4", "group": "OH", "length_ang": 1.646, "bond_order": 0.74, "charge": -0.92, "hydrogen_bonds_accepted": 0, "angle_from_the_leaving_atom": 114}], "highest_filled_eV": -11.606, "lowest_empty_eV": 0.813}, "etchant_with_its_waters": {"molecules": "HSO₅⁻ + H₃O⁺ + 2 H₂O", "highest_filled_eV": -10.793}}, "mechanism": "oxidation in several steps", "lowest_path_found": [{"point": "the reactants' complex", "molecules": "HSO₅⁻ + SiH₄O₃ + H₃O⁺ + 2 H₂O", "free_energy_at_25_C_kJ_per_mol": {"ωB97M-V": 15.7, "PBE0-D3(BJ)": 10.6, "r²SCAN-D4": 9.8, "LC-ωPBE-D3(BJ)": 16.8, "ωB97M-V in C-PCM": 15.1}, "energy_without_thermal_terms_by_ωB97M-V_kJ_per_mol": -42.7, "centre": "Si2", "centre's_charge": 1.7, "centre's_neighbours": [{"atoms": "Si2–H5", "group": "H, which leaves", "length_ang": 1.467, "bond_order": 0.85, "charge": -0.2}, {"atoms": "Si2–O1", "group": "OH", "length_ang": 1.64, "bond_order": 0.74, "charge": -0.89, "hydrogen_bonds_accepted": 1, "angle_from_the_leaving_atom": 112}, {"atoms": "Si2–O3", "group": "OH", "length_ang": 1.631, "bond_order": 0.79, "charge": -0.92, "hydrogen_bonds_accepted": 0, "angle_from_the_leaving_atom": 107}, {"atoms": "Si2–O4", "group": "OH", "length_ang": 1.661, "bond_order": 0.69, "charge": -0.87, "hydrogen_bonds_accepted": 1, "angle_from_the_leaving_atom": 111}]}, {"point": "saddle 1", "what": "Between the two ends of its descents, Si2–O6 forms, H16 moves from O12 to O3 and H25 moves from O6 to O14.", "unstable_mode_per_cm": "64i", "that_mode_mostly_changes": ["Si2–O6", "O12–H16"], "free_energy_at_25_C_kJ_per_mol": {"ωB97M-V": 52.9, "PBE0-D3(BJ)": 52.9, "r²SCAN-D4": 47.7, "LC-ωPBE-D3(BJ)": 53.2, "ωB97M-V in C-PCM": 49.4}, "energy_without_thermal_terms_by_ωB97M-V_kJ_per_mol": 11.5, "centre": "Si2", "centre's_charge": 1.68, "centre's_neighbours": [{"atoms": "Si2–H5", "group": "H, which leaves", "length_ang": 1.463, "bond_order": 0.83, "charge": -0.21}, {"atoms": "Si2–O1", "group": "OH", "length_ang": 1.623, "bond_order": 0.8, "charge": -0.92, "hydrogen_bonds_accepted": 0, "angle_from_the_leaving_atom": 119}, {"atoms": "Si2–O3", "group": "OH₂", "length_ang": 1.746, "bond_order": 0.53, "charge": -0.73, "hydrogen_bonds_accepted": 0, "angle_from_the_leaving_atom": 100}, {"atoms": "Si2–O4", "group": "OH", "length_ang": 1.637, "bond_order": 0.76, "charge": -0.91, "hydrogen_bonds_accepted": 0, "angle_from_the_leaving_atom": 116}, {"atoms": "Si2–O6", "group": "OH(O)", "length_ang": 2.383, "bond_order": 0.17, "charge": -0.39, "hydrogen_bonds_accepted": 0, "angle_from_the_leaving_atom": 75}], "other_changing_bonds": [{"atoms": "O3–H16", "length_ang": 1.103, "bond_order": 0.52}, {"atoms": "O6–H25", "length_ang": 1.036, "bond_order": 0.63}, {"atoms": "O12–H16", "length_ang": 1.341, "bond_order": 0.3}, {"atoms": "O14–H25", "length_ang": 1.51, "bond_order": 0.2}]}, {"point": "intermediate 1", "what": "an adduct", "molecules": "SiH₅SO₈⁻ + H₃O⁺ + 2 H₂O", "free_energy_at_25_C_kJ_per_mol": {"ωB97M-V": 49.0, "PBE0-D3(BJ)": 47.5, "r²SCAN-D4": 39.8, "LC-ωPBE-D3(BJ)": 48.8, "ωB97M-V in C-PCM": 50.9}, "energy_without_thermal_terms_by_ωB97M-V_kJ_per_mol": -4.8, "centre": "Si2", "centre's_charge": 1.64, "centre's_neighbours": [{"atoms": "Si2–H5", "group": "H, which leaves", "length_ang": 1.476, "bond_order": 0.8, "charge": -0.23}, {"atoms": "Si2–O1", "group": "OH", "length_ang": 1.651, "bond_order": 0.75, "charge": -0.93, "hydrogen_bonds_accepted": 0, "angle_from_the_leaving_atom": 120}, {"atoms": "Si2–O3", "group": "OH₂", "length_ang": 1.905, "bond_order": 0.39, "charge": -0.7, "hydrogen_bonds_accepted": 0, "angle_from_the_leaving_atom": 87}, {"atoms": "Si2–O4", "group": "OH", "length_ang": 1.658, "bond_order": 0.73, "charge": -0.92, "hydrogen_bonds_accepted": 0, "angle_from_the_leaving_atom": 122}, {"atoms": "Si2–O6", "group": "O(O)", "length_ang": 1.831, "bond_order": 0.49, "charge": -0.49, "hydrogen_bonds_accepted": 1, "angle_from_the_leaving_atom": 84}]}, {"point": "saddle 2", "what": "Between the two ends of its descents, H5–O6 forms, Si2–H5 breaks, O6–O7 breaks, H19 moves from O3 to O11 and H25 moves from O14 to O12.", "unstable_mode_per_cm": "613i", "that_mode_mostly_changes": ["H5–O6", "O6–O7"], "free_energy_at_25_C_kJ_per_mol": {"ωB97M-V": 100.1, "PBE0-D3(BJ)": 77.4, "r²SCAN-D4": 46.0, "LC-ωPBE-D3(BJ)": 111.7, "ωB97M-V in C-PCM": 100.6}, "energy_without_thermal_terms_by_ωB97M-V_kJ_per_mol": 51.7, "centre": "Si2", "centre's_charge": 1.72, "centre's_neighbours": [{"atoms": "Si2–H5", "group": "H, which leaves", "length_ang": 1.566, "bond_order": 0.56, "charge": -0.16}, {"atoms": "Si2–O1", "group": "OH", "length_ang": 1.668, "bond_order": 0.68, "charge": -0.88, "hydrogen_bonds_accepted": 1, "angle_from_the_leaving_atom": 94}, {"atoms": "Si2–O3", "group": "OH₂", "length_ang": 1.795, "bond_order": 0.47, "charge": -0.71, "hydrogen_bonds_accepted": 0, "angle_from_the_leaving_atom": 162}, {"atoms": "Si2–O4", "group": "OH", "length_ang": 1.65, "bond_order": 0.73, "charge": -0.91, "hydrogen_bonds_accepted": 0, "angle_from_the_leaving_atom": 100}, {"atoms": "Si2–O6", "group": "O(O)", "length_ang": 1.694, "bond_order": 0.68, "charge": -0.54, "hydrogen_bonds_accepted": 0, "angle_from_the_leaving_atom": 65}], "other_changing_bonds": [{"atoms": "H5–O6", "length_ang": 1.762, "bond_order": 0.2}, {"atoms": "O6–O7", "length_ang": 1.696, "bond_order": 0.66}, {"atoms": "O12–H25", "length_ang": 1.09, "bond_order": 0.55}, {"atoms": "O14–H25", "length_ang": 1.37, "bond_order": 0.29}]}, {"point": "the products' complex", "molecules": "SiH₄O₄ + HSO₄⁻ + H₃O⁺ + 2 H₂O", "free_energy_at_25_C_kJ_per_mol": {"ωB97M-V": -443.2, "PBE0-D3(BJ)": -445.4, "r²SCAN-D4": -440.2, "LC-ωPBE-D3(BJ)": -450.0, "ωB97M-V in C-PCM": -442.5}, "energy_without_thermal_terms_by_ωB97M-V_kJ_per_mol": -506.8, "centre": "Si2", "centre's_charge": 1.96, "centre's_neighbours": [{"atoms": "Si2–H5", "group": "H(O), which leaves", "length_ang": 2.278, "bond_order": 0, "charge": 0.43}, {"atoms": "Si2–O1", "group": "OH", "length_ang": 1.637, "bond_order": 0.72, "charge": -0.89, "hydrogen_bonds_accepted": 1}, {"atoms": "Si2–O3", "group": "OH", "length_ang": 1.633, "bond_order": 0.76, "charge": -0.91, "hydrogen_bonds_accepted": 0}, {"atoms": "Si2–O4", "group": "OH", "length_ang": 1.641, "bond_order": 0.73, "charge": -0.9, "hydrogen_bonds_accepted": 1}, {"atoms": "Si2–O6", "group": "OH", "length_ang": 1.63, "bond_order": 0.76, "charge": -0.91, "hydrogen_bonds_accepted": 0}]}], "barrier": {"at_25_C_kJ_per_mol": {"ωB97M-V": 100.1, "PBE0-D3(BJ)": 77.4, "r²SCAN-D4": 47.7, "LC-ωPBE-D3(BJ)": 111.7, "ωB97M-V in C-PCM": 100.6}, "range_over_the_methods_kJ_per_mol": 64.0, "that_range_as_percent_of_ωB97M-V's_barrier": 64, "by_ωB97M-V_it_runs": "from the separate reactants to saddle 2", "its_parts_by_ωB97M-V_kJ_per_mol": {"energy_in_a_vacuum": 8.7, "the_continuum": 43.0, "zero_point_energy": -1.8, "thermal_enthalpy": -0.7, "minus_T_times_entropy": 50.9}, "the_same_rise_by_the_structures'_B3LYP-D4_kJ_per_mol": 77.2}, "rates": [{"celsius": 25, "barrier_by_ωB97M-V_kJ_per_mol": 100.1, "log10_of_the_rate_per_second_with_1_mol_per_L_of_etchant_with_its_parts_together": {"ωB97M-V": -4.7, "PBE0-D3(BJ)": -0.8, "r²SCAN-D4": 4.4, "LC-ωPBE-D3(BJ)": -6.8, "ωB97M-V in C-PCM": -4.8}}, {"celsius": 80, "barrier_by_ωB97M-V_kJ_per_mol": 110.3, "log10_of_the_rate_per_second_with_1_mol_per_L_of_etchant_with_its_parts_together": {"ωB97M-V": -3.4, "PBE0-D3(BJ)": -0.1, "r²SCAN-D4": 4.5, "LC-ωPBE-D3(BJ)": -5.2, "ωB97M-V in C-PCM": -3.5}}, {"celsius": 130, "barrier_by_ωB97M-V_kJ_per_mol": 119.6, "log10_of_the_rate_per_second_with_1_mol_per_L_of_etchant_with_its_parts_together": {"ωB97M-V": -2.6, "PBE0-D3(BJ)": 0.4, "r²SCAN-D4": 4.4, "LC-ωPBE-D3(BJ)": -4.1, "ωB97M-V in C-PCM": -2.6}}], "net_reaction": {"about": "That bond's reaction with the neutral reagent, between separate molecules in the continuum with no explicit water, each at 1 mol/L but for water, which is pure. The path's own products may differ from these, as by taking up water. Against eight measured equilibria, ωB97M-V's net reactions are 28 kJ/mol (109%) too favourable for the four in which HF replaces a borate's OH, and 6 (47%) off on average for the rest.", "smiles": "O=S(=O)(O)OO + O[SiH](O)O >> O=S(=O)(O)O + O[Si](O)(O)O", "free_energy_at_25_C_kJ_per_mol": {"ωB97M-V": -468.1, "PBE0-D3(BJ)": -462.2, "r²SCAN-D4": -459.3, "LC-ωPBE-D3(BJ)": -472.4, "CCSD(T)": -477.8, "ωB97M-V in C-PCM": -464.5}, "energy_without_thermal_terms_by_ωB97M-V_kJ_per_mol": -475.7}, "other_saddles_or_held_points": {"about": "These are the structures' own B3LYP-D4 energies, with no thermal terms, above the reactants' complex. None is on the paths above.", "list": [{"between": ["the reactants' complex", "the products' complex"], "is_a_saddle": true, "energy_kJ_per_mol": 103.3, "changing_bonds_ang": ["Si–H 1.58", "Si–O 2.81", "H–O 1.43", "O–O 1.78"]}]}, "starts_in_the_search": 6931, "series": ["Si–H, with OH or SiH₃ on the centre, in which what changes is the number of SiH₃ groups on the centre", "Si–H, with OH or GeH₃ on the centre, in which what changes is the number of GeH₃ groups on the centre", "Si–H, with H or OH on the centre, in which what changes is the number of OH groups on the centre", "Si–H, with OH or F on the centre, in which what changes is the number of F groups on the centre", "Si(OH)₃–H with each etchant"], "structures_ang": {"the separate cluster": ["O 0.189 -1.413 -0.868", "Si 0.120 0.157 -0.403", "O 1.232 0.567 0.734", "O -1.411 0.406 0.147", "H -0.138 -2.109 -0.278", "H 0.459 0.957 -1.584", "H 1.162 0.207 1.633", "H -1.613 1.229 0.619"], "the reactants' complex": ["O 0.337 1.327 -1.729", "Si 1.280 0.103 -2.278", "O 0.340 -1.140 -2.763", "O 2.267 -0.297 -1.004", "H 2.076 0.503 -3.444", "O -2.318 0.909 -1.349", "O -2.213 0.560 0.041", "S -2.278 -1.101 0.232", "O -3.560 -1.513 -0.290", "O -1.130 -1.633 -0.484", "O -2.146 -1.154 1.681", "O 0.073 2.116 0.856", "O 0.416 -1.588 2.634", "O 1.735 0.252 1.517", "H 0.447 1.738 -0.838", "H -0.309 -1.454 -2.095", "H 2.964 -0.961 -1.132", "H -1.364 1.073 -1.588", "H 1.091 1.025 1.373", "H 0.042 2.996 1.264", "H -0.839 1.765 0.859", "H -0.523 -1.466 2.362", "H 0.424 -1.499 3.601", "H 1.204 -0.517 1.984", "H 1.986 -0.044 0.589"], "saddle 1": ["O 1.151 -1.631 0.090", "Si -0.306 -1.562 -0.620", "O -0.270 -3.206 -1.207", "O -0.443 -0.793 -2.058", "H -1.511 -1.603 0.209", "O -0.449 0.603 0.363", "O 0.493 1.582 -0.112", "S 1.626 1.872 1.078", "O 2.469 2.808 0.371", "O 2.223 0.571 1.350", "O 0.895 2.416 2.210", "O 1.753 -4.465 -1.749", "O -1.422 3.990 1.899", "O -2.574 1.995 0.486", "H 1.529 -0.854 0.560", "H 0.652 -3.757 -1.457", "H -0.566 0.168 -2.056", "H -1.808 4.167 2.771", "H -1.031 -3.577 -1.687", "H 2.220 -4.076 -2.509", "H 2.383 -4.431 -1.009", "H -2.255 2.788 0.996", "H -0.580 3.521 2.082", "H -2.843 2.334 -0.382", "H -1.335 1.139 0.382"], "intermediate 1": ["O 1.043 -1.864 0.074", "Si -0.495 -1.269 0.160", "O -1.190 -3.038 0.030", "O -1.268 -0.977 -1.277", "H -1.189 -1.177 1.459", "O -0.033 0.471 0.494", "O 0.652 1.121 -0.611", "S 2.207 1.515 -0.174", "O 2.851 0.256 0.168", "O 2.094 2.421 0.961", "O 2.646 2.125 -1.409", "O -0.534 -4.441 -2.047", "O 0.030 4.170 1.372", "O -1.625 2.325 1.215", "H 1.760 -1.200 0.143", "H -0.929 -3.591 -0.785", "H -1.144 -0.094 -1.653", "H -0.060 4.812 0.648", "H -1.054 -3.599 0.813", "H -1.018 -4.146 -2.836", "H 0.403 -4.311 -2.269", "H -2.003 2.143 2.094", "H 0.857 3.665 1.183", "H -0.966 3.163 1.295", "H -1.035 1.521 0.952"], "saddle 2": ["O 0.524 -1.367 -1.504", "Si 1.284 -0.220 -0.561", "O 1.054 -1.157 0.953", "O 2.924 -0.329 -0.418", "H 1.176 0.894 -1.656", "O 0.429 1.162 -0.083", "O -0.127 1.323 1.511", "S -1.585 0.734 1.648", "O -2.458 1.434 0.694", "O -1.929 1.011 3.030", "O -1.487 -0.701 1.332", "O -2.367 1.474 -1.874", "O 2.393 -0.571 3.035", "O -1.739 -0.713 -2.809", "H 0.468 -2.274 -1.162", "H 1.620 -0.913 1.782", "H 3.446 0.183 -1.053", "H -2.416 -1.378 -2.605", "H 0.089 -1.174 1.228", "H -2.355 1.433 -0.856", "H -1.687 2.116 -2.145", "H 3.322 -0.848 2.977", "H 2.424 0.392 3.164", "H -0.910 -1.013 -2.348", "H -2.091 0.500 -2.279"], "the products' complex": ["O 1.277 -0.002 1.017", "Si 1.874 -0.296 -0.478", "O 3.207 0.644 -0.537", "O 0.815 0.106 -1.665", "H 2.364 -2.302 -1.443", "O 2.159 -1.898 -0.586", "O 0.278 2.416 1.472", "S -0.831 2.733 0.373", "O -1.947 1.808 0.629", "O -0.211 2.491 -0.933", "O -1.176 4.116 0.617", "O -0.475 -1.770 2.058", "O -1.394 -1.476 -1.915", "O -2.208 -0.758 0.364", "H 0.671 -0.669 1.433", "H 3.600 0.863 -1.395", "H 0.394 0.995 -1.545", "H 0.662 1.496 1.348", "H -0.573 -0.929 -1.985", "H -0.695 -1.669 2.999", "H -0.254 -2.709 1.938", "H -1.970 -1.186 -2.640", "H -1.911 -1.058 -0.591", "H -1.587 -1.191 1.030", "H -2.069 0.243 0.437"]}, "run_times": ["search by a learned potential (OrbMol-v2) plus a model of solvation (25 atoms): 678 s on 32 vCPUs (AMD EPYC).", "convergence of saddles, with the descents to their ends, by B3LYP-D4 in C-PCM water, in PySCF, 3 runs (25 atoms): 991 to 1,175 s each on 8 vCPUs (AMD EPYC, Intel Xeon).", "relaxation of the lowest candidates by B3LYP-D4 in C-PCM water, in PySCF, 5 runs (17 to 25 atoms): 75 to 806 s each on 8 vCPUs (AMD EPYC, Intel Xeon).", "vibrations by B3LYP-D4 in C-PCM water, in PySCF, 6 runs (17 to 25 atoms): 281 to 1,352 s each on 16 vCPUs (AMD EPYC, Intel Xeon).", "def2-TZVPD single points in PySCF, in four functionals in SMD water, and in ωB97M-V also in C-PCM and a vacuum, 12 runs (7 to 25 atoms): 83 to 1,967 s each on 4 vCPUs (AMD EPYC, Intel Xeon).", "search by a learned potential (OrbMol-v2) plus a model of solvation, 4 runs (7 to 9 atoms): 141 to 208 s each on 4 vCPUs (AMD EPYC).", "relaxation of the lowest candidates by B3LYP-D4 in C-PCM water, in PySCF, 4 runs (7 to 9 atoms): 51 to 68 s each on 4 vCPUs (AMD EPYC).", "vibrations by B3LYP-D4 in C-PCM water, in PySCF, 4 runs (7 to 9 atoms): 62 to 151 s each on 4 vCPUs (AMD EPYC).", "search by a learned potential (OrbMol-v2) plus a model of solvation (17 atoms): 750 s on 16 vCPUs (AMD EPYC)."]}